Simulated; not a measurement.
{"formula": "Cd2ZnO3", "space_group": "Imm2", "property": "band gap", "method": {"name": "HSE06, without phonons or spin–orbit coupling, but for the values that name the coupling", "program": "dft", "known_error": "In our tests on 31 oxides and halides of Zn, Cd, Ga, In, Ge, Sn or Sb, HSE06's gap was nearly always narrower than the measured one, by 0.55 eV on average."}, "notes": ["The change that spin–orbit coupling makes to the gap is from HSE06 made self-consistent with it."], "structure": {"cell": {"a": 3.421, "b": 10.412, "c": 4.925}, "sites": [["Cd", "4d", 0, 0.3368, 0], ["Zn", "2a", 0, 0, 0.0044], ["O", "2b", 0, 0.5, 0.7156], ["O", "4d", 0, 0.1548, 0.7772]], "relaxed_in": "r²SCAN", "starting_structure": "a calculated one from the Alexandria database"}, "values": {"band_gap_eV": 1.26, "gap_type": "direct", "valence_top_at": "Γ", "conduction_bottom_at": "Γ", "least_direct_gap_eV": 1.26, "band_gap_with_spin_orbit_eV": 1.25, "least_direct_gap_with_spin_orbit_eV": 1.25}, "ground_state": {"method": "r²SCAN", "program": "dft", "energy_above_hull_meV_per_atom": 77, "band_gap_eV": 0.23, "magnetic_order": "none"}, "run_times": {"this_property": ["HSE06 single point (6 atoms, 243 k-points): 20 s on 16 vCPUs (AMD EPYC).", "r²SCAN+SOC single point with band energies (6 atoms, 135 k-points, with a search for the band edges): 17 s on 16 vCPUs (AMD EPYC).", "HSE06+SOC single point (6 atoms, 243 k-points): 2.1 min on 16 vCPUs (AMD EPYC).", "Together these used 43 vCPU-minutes."]}}